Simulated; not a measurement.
{"formula": "LiTl2CrF6", "space_group": "Fm-3m", "property": "refractive index and optical absorption", "method": {"name": "r²SCAN+U by independent particles, moved to HSE06's gap, without excitons, local fields, phonons or spin–orbit coupling", "program": "dft", "known_error": "We have no test on magnets, and in our tests on 54 other crystals with direct gaps over 1.2 eV, it missed the refractive index measured below the gap by 3% on average."}, "notes": ["In a magnet one shift for all transitions is crude, and those within an ion's own shell, which colour many such crystals, are missing. If p, d or f levels of Tl form a band edge, spin–orbit coupling mixes them, which can brighten a weak or forbidden transition, though not one that parity forbids.", "The onsets share the error of HSE06's gap. In our tests on 44 magnetic insulators of 3d metals, HSE06 missed the measured gap, mostly an edge of absorption, by 0.7 eV on average, and was usually too wide.", "The remaining notes are on the crystal's structure and ground state.", "In our tests on five chlorides and bromides, the gap in r²SCAN with a U was up to 1.5 eV too narrow. We have tested no fluoride, whose gap may be several eV too narrow.", "r²SCAN+U can choose the wrong magnetic order, or give one to a crystal that really has none."], "caution": "The crystal's structure or ground state is in some doubt; see the notes after the results.", "structure": {"cell": {"a": 8.214}, "sites": [["Li", "4a", 0, 0, 0], ["Tl", "8c", 0.25, 0.25, 0.25], ["Cr", "4b", 0.5, 0.5, 0.5], ["F", "24e", 0.2646, 0, 0]], "relaxed_in": "r²SCAN+U (U = 1 eV on Cr)", "starting_structure": "a calculated one from the Open Quantum Materials Database"}, "values": {"refractive_index_at_long_wavelengths": 1.79, "electronic_permittivity": 3.2, "refractive_index_at_589_nm": 1.82, "abbe_number": 39, "onset_of_direct_absorption_at_1_per_μm_eV": 4.8, "onset_above_band_gap_eV": 0.32, "onset_of_direct_absorption_at_10_per_μm_eV": 6.17, "direct_absorption_at_589_nm_per_μm": 0, "efficiency_of_an_ideal_solar_cell_0.5_μm_thick_by_direct_absorption_percent": 0.0}, "ground_state": {"method": "r²SCAN+U", "program": "dft", "energy_above_hull_meV_per_atom": 0, "magnetic_order": "ferromagnetic", "kind_of_order_is_decided_in_this_method": false}, "notes_on_the_results": {"notes": ["Every transition is moved up by 1.10 eV, which makes the least direct gap 4.48 eV, as in HSE06. That is also its band gap.", "The transition across r²SCAN+U's least direct gap, at X, is forbidden or nearly so: its Kane energy 2|p|²/m is under 0.01 eV. The first transition at that point whose mean Kane energy is 1 eV or more lies 1.28 eV higher.", "Direct absorption that is under 1 per μm, but can still matter in a thick piece, begins at the least direct gap of 4.48 eV.", "Up to 11 eV, the mean ε₂, smoothed by 0.1 eV, has peaks of 0.18 at 4.9 eV, 4.6 at 7.9 eV, 5.9 at 8.7 eV and 5.6 at 9.7 eV.", "The remaining notes are on the crystal's structure and ground state.", "The magnetic order is undecided, since the lowest states are too close to rank with confidence.", "The gap depends on the order: in r²SCAN+U and on the same k-points, another state, with opposed spins and no net moment, has a gap that is 0.21 eV wider."]}, "run_times": {"this_property": ["HSE06 single point (10 atoms, 4×4×4 k-mesh, spin-polarised): 19 s on 16 vCPUs (Intel Xeon).", "r²SCAN+U single point with independent-particle optics (10 atoms, 432 k-points, 80 bands, k·p interpolation between the k-points, spin-polarised): 48 s on 4 vCPUs (Intel Xeon).", "r²SCAN+U single point with independent-particle optics (10 atoms, 432 k-points, 1 k-point for the optics, 22 empty bands, spin-polarised): 26 s on 4 vCPUs (Intel Xeon).", "Together these used 10 vCPU-minutes."]}}